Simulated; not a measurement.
{"formula": "CuVO3", "space_group": "R-3", "property": "band gap's change with temperature", "method": {"name": "the non-adiabatic theory of Allen, Heine and Cardona, with r²SCAN's electrons and harmonic phonons from displaced atoms in a supercell", "program": "VASP 6.6.1, with our DFT code for the Born charges, the electronic permittivity and the expansion's effect on the gap; UPET 0.3.1 for the learned potentials; phonopy 4.13.0 to test the phonons; and our own scripts for the force constants, the longest polar waves, Fröhlich's estimate and the expansion", "known_error": "In our tests on tetrahedral group IV, III–V and II–VI semiconductors, 12 slopes near 300 K were typically 12% off measurement, mostly too gentle, and 15 zero-point shifts 40% off (most against the values in Miglio et al., arXiv:2011.12765), mostly too large in size, but other crystals may err far more: in LiH the method missed nearly all of the gap's measured fall from 0 to 300 K."}, "notes": ["Each shift, and each change of the cell, is from the static crystal, whose atoms are at rest. A band edge's shift is positive upward in energy. The edges' wave vectors are the ground state's, and a real or warm crystal may order its valleys otherwise. Excitons, spin–orbit coupling and the phonons' anharmonicity are left out.", "The thermal expansion is by the quasi-harmonic approximation to first order, in the learned potential PET-OMAD, on a structure that the potential relaxed and DFT didn't. Its strains are put on the cell that is given, and DFT gives their effect on the gap.", "Such potentials' expansions are typically 10 to 20% off measurement, and sometimes far more, and they often err on which axis expands more.", "The phonons were calculated in one supercell, of 120 atoms and with one wave vector for its electrons, and interpolated to a mesh of 16×16×16, with a correction for longer polar waves.", "The real gap of some compounds of Cu widens with warming. If this is such a crystal, even the slope's sign may be wrong. After our tests, and with our DFT code, this method gave PbTe +0.03 meV/K in all and −0.08 at a fixed lattice, against a measured +0.3 to +0.5 (quoted in arXiv:1809.02643).", "Fröhlich's binding, αħω, is what the field of the polar phonons alone would give a carrier at its band edge, and is only for comparison. Its mass is the square of the mean of √m over directions and over the edge's bands, a polar phonon's energy from the edge.", "A band edge's k is in the reciprocal vectors of the cell that is given.", "The remaining notes are on the crystal's structure and ground state.", "r²SCAN puts Cu's and Ag's filled d levels too high, so such a compound's gap is typically 0.8 to 1.5 eV too narrow, and can close."], "caution": "Some of these results are doubtful; see the notes after them.", "values": {"slope_at_300_K_meV_per_K": null, "zero_point_shift_meV": null, "shift_at_300_K_meV": null, "change_from_0_to_300_K_meV": null, "band_gap_at_300_K_in_r²SCAN_eV": null, "by_vibrations_at_a_fixed_lattice": {"slope_at_300_K_meV_per_K": -0.31, "zero_point_shift_meV": -127, "shift_at_300_K_meV": -179}, "valence_edge_at_a_fixed_lattice": {"at": "a point near k = (0.03, 0, 0.48)", "slope_at_300_K_meV_per_K": 0.13, "zero_point_shift_meV": 57, "shift_at_300_K_meV": 80}, "conduction_edge_at_a_fixed_lattice": {"at": "a point near k = (0.54, 0.01, 0.01)", "slope_at_300_K_meV_per_K": -0.18, "zero_point_shift_meV": -70, "shift_at_300_K_meV": -99}, "frohlich_coupling": {"hole": 0.86, "electron": 0.63}, "frohlich_binding_meV": {"hole": 46, "electron": 34}, "frohlich_mass_m_e": {"hole": 3.9, "electron": 2.1}, "mean_electronic_permittivity": 17.6, "mean_static_permittivity": 35.4, "mean_polar_phonon_meV": 54, "mean_phonon_meV": 44, "rms_displacement_along_one_axis_pm": {"O": {"0 K": 5.5, "300 K": 8.2}, "V": {"0 K": 3.8, "300 K": 7.0}, "Cu": {"0 K": 4.5, "300 K": 9.0}}}, "structure": {"cell": {"a": 4.929, "c": 14.057}, "sites": [["Cu", "6c", 0, 0, 0.1415], ["V", "6c", 0, 0, 0.3552], ["O", "18f", 0.0078, 0.37, 0.9237]], "relaxed_in": "r²SCAN", "starting_structure": "a calculated one from the Materials Project"}, "ground_state": {"method": "r²SCAN", "program": "our DFT code", "energy_above_hull_meV_per_atom": 0, "band_gap_eV": 0.71, "magnetic_order": "none"}, "notes_on_the_results": {"notes": ["The expansion changes the volume by +0.87% at 0 K and +1.65% at 300 K, by which temperature it has changed a by +0.52% and c by +0.59%.", "That would move the gap by +3 meV at 0 K and +6 meV at 300 K, with a slope of +0.013 meV/K.", "A check by a second learned potential gave no usable result.", "With that expansion the gap's shifts at 0 and 300 K would be −124 and −173 meV, with a slope of −0.298 meV/K. Those totals are too unsure to be among the values, and the shifts at a fixed lattice aren't those of a real crystal.", "Halving that mesh moves the shifts at 0 and 300 K by 0 and 0 meV, and the slope by 0.00 meV/K.", "Another valley lies close to the valence edge, and may shift differently.", "The conduction edge's shift was taken 0.08 Å⁻¹ from it, at the nearest point that the sums' meshes hold, which makes it less sure.", "In VASP's runs for the vibrations, the gap between the wave vectors of the ground state's edges is 0.71 eV before any shift."]}, "run_times": {"this_property": ["Our DFT code, r²SCAN single point, 5 runs (10 atoms, 432 k-points): 11 to 16 s each on 4 vCPUs (Intel Xeon), summing to 71 s.", "Our DFT code, r²SCAN DFPT permittivity and Born charges with their ground state (10 atoms, 432 k-points, 576-point k-mesh for the field's response in a reduced basis): 6.5 min on 16 vCPUs (AMD EPYC).", "The learned potential PET-OMAD, relaxation, and quasi-harmonic phonons in supercells (10-atom unit cell): 58 s on 4 vCPUs (Intel Xeon).", "Our DFT code, r²SCAN single point with band energies, 10 runs (10 atoms, 245 k-points): from 6 s (bands at 1 k-point) to 11 s (bands at 41 k-points) on 4 vCPUs (Intel Xeon), summing to 84 s.", "The learned potential PET-MAD, relaxation, and quasi-harmonic phonons in supercells (10-atom unit cell): 75 s on 4 vCPUs (Intel Xeon)."]}}